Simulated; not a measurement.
{"formula": "RhPt4", "space_group": "R-3m", "property": "relaxed structure and formation energy", "method": {"name": "r²SCAN", "program": "dft", "known_error": "On alloys and other crystals with few anions or none in our tests, it missed measured formation enthalpies by 0.05 eV per atom and volumes by 1.5% on average. Its competing phases and elements may have used any of our builds. Put on one zero, their energies agreed within 0.13 meV per atom in nine of ten, but about one magnetic run in fifty ended in another state."}, "notes": ["A learned potential took the relaxation's first steps, and DFT finished it. No distortion of lower symmetry was looked for, except any that an order of spins or orbitals brings, so the crystal may be unstable against one.", "The values with spin–orbit coupling rest on a further run, with no atom moved and the spins started along c. All the others leave it out.", "The hull is built from a list of measured and predicted phases of these elements, in the same method. Most of those were relaxed by a learned potential and then loosely by DFT, which in a few left the potential's cell as it was.", "In our tests the cohesive energies of 22 transition metals missed by 0.4 eV per atom on average, and a compound carries its elements' errors in proportion.", "The states at the Fermi level are averaged over about 0.1 eV.", "A label such as Pt1 counts that element's sites, in the structure's order.", "The formation energy is relative to fcc Rh and fcc Pt.", "The magnetic orders were compared without spin–orbit coupling, which is strong on Rh, and can change which is lowest.", "r²SCAN can give a metal moments that are too large, or that the real one lacks, and can choose the wrong order."], "caution": "Some of these results are doubtful; see the notes after them.", "structure": {"cell": {"a": 2.766, "c": 34.095}, "sites": [["Rh", "3a", 0, 0, 0], ["Pt", "6c", 0, 0, 0.2006], ["Pt", "6c", 0, 0, 0.398]], "relaxed_in": "r²SCAN", "before_relaxation": {"source": "a calculated one from the Alexandria database", "space_group": "R-3m", "cell": {"a": 2.791, "c": 34.201}, "sites": [["Rh", "3a", 0, 0, 0], ["Pt", "6c", 0, 0, 0.2006], ["Pt", "6c", 0, 0, 0.3982]]}}, "values": {"formation_energy_eV_per_atom": -0.011, "energy_above_hull_meV_per_atom": 10, "cohesive_energy_eV_per_atom": 5.64, "band_gap_eV": 0.0, "states_at_fermi_level_per_eV_per_atom": 1.26, "unenhanced_sommerfeld_coefficient_mJ_per_K2_per_mol_of_atoms": 2.97, "density_g_per_cm3": 19.47, "volume_Å3_per_atom": 15.06, "magnetic_order": "antiferromagnetic", "kind_of_order_is_decided_in_this_method": false, "net_moment_μB_per_formula_unit": 0.0, "formation_energy_with_spin_orbit_eV_per_atom": -0.006, "band_gap_with_spin_orbit_eV": 0.0, "states_at_fermi_level_with_spin_orbit_per_eV_per_atom": 1.28, "dimensions_of_bonding": 3, "is_polar": false, "nearest_neighbours_Å": {"Rh–Pt": 2.72, "Pt–Pt": 2.77}, "neighbours": {"Rh": "6 Pt at 2.72 Å and 6 Rh at 2.77 Å [cuboctahedron]", "Pt1": "12 Pt (6 at 2.77, 3 at 2.81 and 3 at 2.82 Å) [cuboctahedron]", "Pt2": "3 Rh at 2.72 Å and 9 Pt (6 at 2.77 and 3 at 2.82 Å) [cuboctahedron]"}, "lowest_mixture_of_other_formulas": [{"formula": "RhPt3", "space_group": "I4/mmm", "share_of_atoms": 0.8, "formation_energy_eV_per_atom": -0.025, "structure_is_from": "the Materials Project"}, {"formula": "Pt", "share_of_atoms": 0.2}], "energy_above_that_mixture_meV_per_atom": 10}, "notes_on_the_results": {"notes": ["Another structure of this formula, one from Alexandria in space group I4/m, lies 10 meV per atom below the crystal. That structure has a formation energy of −0.020 eV per atom and 15.0 Å³ per atom, and is listed with 5 atoms in its primitive cell. On its own mesh of k-points, that structure's gap is zero in r²SCAN.", "The magnetic order is undecided, since the lowest states are too close to rank with confidence."]}, "run_times": {"relaxation_and_ground_state": ["The learned potential PET-MAD, first guess at the structure, which DFT may not use (5 atoms): 13 s on 4 vCPUs (Intel Xeon).", "r²SCAN single point, 10 runs: from 5 s (5 atoms, 128 k-points, spin-polarised) to 25 s (5 atoms, 1,568 k-points, spin-polarised) on 4 vCPUs, summing to 2.0 min.", "r²SCAN single point, 6 runs (spin-polarised): from 7 s (10 atoms, 392 k-points, light settings) to 50 s (20 atoms, 400 k-points, light settings) on 16 vCPUs (AMD EPYC), summing to 2.0 min.", "r²SCAN relaxation, 2 runs (5 atoms, spin-polarised): 11 s (675 k-points, 5 steps) and 12 s (1,568 k-points, 4 steps) on 16 vCPUs (AMD EPYC).", "r²SCAN single point with band energies (10 atoms, 784 k-points, bands at 151 k-points, spin-polarised): 24 s on 16 vCPUs (AMD EPYC).", "r²SCAN single point with density of states (10 atoms, 121 k-points, 968-point k-mesh for the density of states, spin-polarised): 10 s on 16 vCPUs (AMD EPYC).", "r²SCAN+SOC single point with density of states (10 atoms, 121 k-points, 968-point k-mesh for the density of states): 31 s on 16 vCPUs (AMD EPYC).", "Together these used 64 vCPU-minutes."]}}